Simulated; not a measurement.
{"formula": "Sr4Ag", "space_group": "I4/m", "property": "orbital make-up of the electronic states", "method": {"name": "r²SCAN, with Löwdin's projections of the states", "program": "our DFT code", "known_error": "In our tests on 61 crystals, our DFT code and VASP agreed within 0.05 eV on a centre and 1 point on a share nine times in ten, but another choice of orbitals often changes a share by 10 to 60% of itself, and typically moves a centre by 0.1 eV, or by 0.3 for an early metal's d and 0.7 for a metal's p."}, "notes": ["Our DFT code projects the states on free atoms' orbitals, made orthogonal by Löwdin's method, and our own script averages over energy, so counts and shares are approximate."], "caution": "Some of these results are doubtful; see the notes after them.", "structure": {"cell": {"a": 10.484, "c": 4.097}, "sites": [["Sr", "8h", 0.2459, 0.4351, 0], ["Ag", "2a", 0, 0, 0]], "relaxed_in": "r²SCAN", "starting_structure": "a calculated one from the Alexandria database"}, "values": {"filled_shells": null, "shares_at_the_fermi_level_percent": null}, "ground_state": {"method": "r²SCAN", "program": "our DFT code", "energy_above_hull_meV_per_atom": 47, "magnetic_order": "ferromagnetic", "kind_of_order_is_decided_in_this_method": false}, "notes_on_the_results": {"notes": ["A run for this analysis departs from the ground state's: a moment differs by 0.16 μB. So one of the two isn't converged, or they are in different states. For that reason its figures, which follow, don't count as the crystal's values. Filled states per atom, of the shells that this analysis covers, with their centre, and in brackets their mean energies around the 10% and the 90% mark: Ag 4d, 9.9 electrons at −4.80 eV (−4.91 to −4.70). Energies are from the Fermi level, and states are counted down to −12 eV. A shell may have gaps between its marks, and a little weight in a distant band can pull either one far out.", "A run for this analysis departs from the ground state's: a moment differs by 0.16 μB. So one of the two isn't converged, or they are in different states. For that reason its figures, which follow, don't count as the crystal's values. States at the Fermi level, per eV and per atom of each element: Sr 4d 0.891 and Ag 4d 0.029. So the states there are 77% Sr 4d, 1% Ag 4d and 23% in other orbitals. The d shell of Sr is wide enough to take in part of its neighbours' states, so its share can be too high. All the states, of both spins, per eV and atom: 0.930 at the Fermi level. Below it they average 1.018 over 0.3 eV and 0.695 over 1.5 eV, and above it 1.177 and 1.193. Within 1.5 eV of the Fermi level, and averaged over about 0.1 eV, that density is highest (2.01) at +0.85 eV, and stays above half of that from +0.63 to +1.08 eV. It is lowest (0.46) at the lower end of that range.", "The remaining notes are on the crystal's structure and ground state.", "Another structure of this formula, one from Alexandria in space group Fdd2, lies 11 meV per atom below the crystal.", "The magnetic order is undecided, since no order with opposed spins was tried. DFT often gives a metal weak moments that the real one lacks, so this one's may not be real."]}, "run_times": {"this_property": ["Our DFT code, r²SCAN single point with density of states, 8 runs (5 atoms, 17×17×17 k-mesh for the density of states, spin-polarised): from 69 s (9×9×9 k-mesh) to 5.5 min (14×14×14 k-mesh) on 16 vCPUs, summing to 25 min.", "Of these, the runs added for the analysis of the shells (methods run: r²SCAN) used 2.7 vCPU-hours.", "Of these, the runs added for the analysis of the Fermi level (methods run: r²SCAN) used 4.1 vCPU-hours.", "A calculation may also rest on runs that weren't added for it."]}}